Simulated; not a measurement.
{"formula": "BaPtP", "space_group": "P2_13", "property": "surface energy and work function", "of": {"face": "(1 1 1)", "terminations": ["half a plane of Ba, with P at 0.64 Å beneath it as cut", "half a plane of Ba, with Pt at 0.51 Å beneath it as cut"]}, "method": {"name": "r²SCAN on a slab", "program": "dft", "known_error": "In our r²SCAN tests, work functions were 0.2 eV too low on average and up to 0.7 (37 faces of 16 crystals), and five elements' mean surface energies within 21% of measurement; compounds' are untested."}, "notes": ["The surface stress is rough: in our test on one face of a metal, it went from 0.8 to 1.9 N/m with the mesh and the thickness.", "The cut leaves half of one plane on each side, and a face that ends in a whole plane can have very different values.", "The cut breaks 10.7 Ba–P (3.16 to 3.29 Å) and 4.0 Pt–P (2.37 Å) bonds per nm², for the two new faces together.", "The slab's two sides differ, so its energy and stress are their means, and any pair of numbers is in the order of the terminations.", "The slab is bare and stoichiometric. A learned potential (PET-OMat) chose its cut and starting positions, from which r²SCAN relaxed it, with its middle held. A reconstruction may have been missed, and no other thickness was tried.", "The values leave out spin–orbit coupling."], "caution": "The crystal's structure or ground state is in some doubt; see the notes after the results.", "values": {"mean_surface_energy_J_per_m2": 0.86, "work_function_eV": [3.21, 3.12], "mean_tensile_surface_stress_averaged_over_directions_N_per_m": 0.6, "outer_atoms_move_out_from_slab_middle_A": [{"Ba": -0.2}, {"Ba": -0.05}]}, "structure": {"cell": {"a": 6.57}, "sites": [["Ba", "4a", 0.1117, 0.1117, 0.1117], ["Pt", "4a", 0.4002, 0.4002, 0.4002], ["P", "4a", 0.8344, 0.8344, 0.8344]], "relaxed_in": "r²SCAN", "starting_structure": "a calculated one from the Materials Project", "slab": {"atoms": 72, "thickness_A": 11.4, "surface_cell": {"a": 9.29, "b": 16.09, "gamma": 90.0}}}, "ground_state": {"method": "r²SCAN", "program": "dft", "energy_above_hull_meV_per_atom": 0, "magnetic_order": "none"}, "notes_on_the_results": {"notes": ["Another cut of this face gives 0.82 J/m², as the mean of its two sides.", "The remaining notes are on the crystal's structure and ground state.", "Learned potentials relaxed some other structures of this formula and put them higher, and DFT didn't calculate them, so one may still be lower."]}, "run_times": {"this_property": ["The learned potential PET-OMat, first guess at the structure, which DFT may not use (12 atoms): 7 s on 4 vCPUs (Intel Xeon).", "The learned potential PET-OMat, screening and relaxations of candidate slabs, 3 runs (at most 112 atoms): from 34 s (1 face) to 2.8 min (9 faces) on 16 vCPUs, summing to 4.5 min.", "r²SCAN relaxation in a fixed cell, 5 runs (cell with vacuum): from 28 s (36 atoms, 16 k-points, 6 steps) to 3.4 min (72 atoms, 12 k-points, 5 steps) on 16 vCPUs (AMD EPYC), summing to 7.2 min.", "r²SCAN single point, 8 runs: from 33 s (36 atoms, 36 k-points, cell with vacuum) to 4.4 min (72 atoms, 24 k-points, cell with vacuum) on 16 vCPUs (AMD EPYC), summing to 11 min.", "r²SCAN single point (12 atoms, 648 k-points): 93 s on 4 vCPUs (AMD EPYC).", "Together these used 6.3 vCPU-hours.", "These runs were for 5 cuts of its faces together."]}}